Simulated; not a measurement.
{"formula": "Tl2AgCu2F7", "space_group": "I4/mmm", "property": "Bader charges", "method": {"name": "r²SCAN+U (U = 3 eV on Cu), with Bader's analysis of the density", "program": "our DFT code", "known_error": "In our tests on over 100 crystals, our DFT code's and VASP's mean charges of an element differed by 0.01 e in the median, and by about 0.3 e at most, in perchlorates, where our DFT code's match a calculation with all the electrons."}, "notes": ["A Bader charge is not an oxidation state: in a salt it's usually smaller, and in an alloy it also counts how the atoms share the space.", "Our own script averages the atoms' charges, and gives any maximum of the density on a bond between two like atoms of a non-metal or metalloid to those atoms.", "The values leave out spin–orbit coupling.", "The remaining notes are on the crystal's structure and ground state.", "In our tests on five chlorides and bromides, the gap in r²SCAN with a U was up to 1.5 eV too narrow. We have tested no fluoride, whose gap may be several eV too narrow.", "r²SCAN+U can choose the wrong magnetic order, or give one to a crystal that really has none.", "Where Cu is beyond divalent, the gap and the moments can be false: r²SCAN with a U gave both to LaCuO₃, whose films are paramagnetic metals (Wang et al., arXiv:2504.07369, 2025)."], "values": {"mean_charges_e": {"Tl": 0.87, "Ag": 0.82, "Cu": 1.44, "F": -0.78}, "mean_basin_volumes_Å3": {"Tl": 28.1, "Ag": 18.8, "Cu": 8.3, "F": 12.6}}, "structure": {"cell": {"a": 4.143, "c": 20.964}, "sites": [["Tl", "4e", 0, 0, 0.1787], ["Ag", "2a", 0, 0, 0], ["Cu", "4e", 0, 0, 0.4102], ["F", "2b", 0, 0, 0.5], ["F", "4e", 0, 0, 0.3206], ["F", "8g", 0, 0.5, 0.0862]], "relaxed_in": "r²SCAN+U (U = 3 eV on Cu)", "starting_structure": "a calculated one from the Alexandria database"}, "ground_state": {"method": "r²SCAN+U", "program": "our DFT code", "energy_above_hull_meV_per_atom": 37, "magnetic_order": "antiferromagnetic"}, "run_times": {"this_property": ["Our DFT code, r²SCAN+U single point with Bader charges (24 atoms, 100 k-points, spin-polarised): 71 s on 16 vCPUs (Intel Xeon)."]}}